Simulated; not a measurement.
{"material": "amorphous SiO₂/largely crystalline HfO₂ with an oxide layer of 50% La and 50% Y", "family": "dipole layers between amorphous silica and largely crystalline hafnia", "design": {"dopant": "Y", "codopant": "La", "share": 50}, "added_cations_1e14_per_cm2": {"La": 3.63, "Y": 3.63}, "method": "Learned potentials made this structure. NEP89 quenched the two films, and PET-MAD relaxed them, and then, with every mass set to 25 u, melted the middle of the stack at 5000 K, held it at 3200 K for 4.5 ps, cooled it to 1400 K in 9 ps and then to 100 K, and relaxed it. r²SCAN at 500 eV (PAW, Γ point, dipole correction) then relaxed it for up to 12 steps, towards 0.12 eV/Å. Atoms tagged 0 stayed where the potentials put them, and those tagged 2 moved as one body. The undoped stacks' and crystalline oxides' values were calculated beforehand in the DFT code, with the same PAW files. A threshold shift is the vacuum step of a blank, which is the same stack with a layer of HfO₂, less this stack's.", "check_against_measurements": "This method missed its check: for six elements, differences between mean shifts were 0.32 V off, where 0.25 was allowed and predicting no change gives 0.44. That supports a large change's direction, and not its size. The other quantities are unchecked. Measured with Y alone, in other stacks: −0.14 V for 0.1 nm of its oxide, and −0.22 V for 0.7 nm (Zheng et al., IEEE Transactions on Electron Devices, 2022).", "limits": "There is no silicon channel, gate metal or fixed charge, and the layer was put at the interface by hand. The potentials have no explicit long-range electrostatics. PET-MAD's energies favour large dipoles more than r²SCAN's do, so it probably exaggerates differences between layers. The slab's free faces can set its gap. The melt's height is fixed by an assumed volume for each oxide, which the added thickness mostly repeats.", "note": "This is one small glass. Its step scatters from glass to glass by 0.6 to 1.2 V, depending on the layer, so only the mean of many is a prediction. A state's shares are as the DFT code divides it among the atoms, and another division would give other shares.", "zero_of_the_shifts": "The blank only adds HfO₂ to HfO₂, which should shift nothing, yet its vacuum step lies 0.26 ± 0.05 V from that of the stack with no layer, for an unknown cause. So the zero of these shifts is unsure by about that much, and those from the blank were mostly more negative than the measured ones.", "threshold_shift_of_all_cells_V": {"mean": -0.47, "standard_error": 0.073, "cells": 127, "mean_from_the_stack_with_no_layer": -0.209}, "r2SCAN": {"vacuum_step_hafnia_less_silica_eV": -1.508, "slab_gap_eV": 4.082, "highest_filled_state_shares": {"O": 0.93, "Si": 0.0, "Hf": 0.03, "La": 0.04, "Y": 0.0}, "lowest_empty_state_shares": {"O": 0.4, "Si": 0.0, "Hf": 0.6, "La": 0.0, "Y": 0.0}, "threshold_shift_V": 0.481, "largest_force_left_eV_per_angstrom": 0.19, "dopants": {"La": {"effective_coordination_number": 4.9, "oxygen_bond_angstrom": 2.393, "share_of_its_oxygens_on_Si": 0.35, "share_of_its_oxygens_on_Hf": 0.47}, "Y": {"effective_coordination_number": 5.14, "oxygen_bond_angstrom": 2.228, "share_of_its_oxygens_on_Si": 0.41, "share_of_its_oxygens_on_Hf": 0.47}}, "Si_O_Si_bridges": 44, "oxygens_on_one_Si": 8, "O_O_bonds": 0}, "structure_from_the_learned_potentials": {"cell_angstrom": [10.5, 10.5, 29.0], "elements": "O Si O Si O O O O O O Si O Si O O O O Si O Si O O O Si O O Si O O O O Si Si Si O O Si O Si O O O O O O O Si Si Si O Si O Si Si O Si O O O O Si O Si Si O O O O O O Si O O Hf O O O O O O O Hf O O Hf O O Hf Hf Hf Hf O O O O O Hf O O O O O Hf O Hf Hf Hf O Hf O Hf Hf O O O Hf O Hf Hf O O O O Hf O O O O O O Hf O O Hf O O Hf O O Hf Hf O O O La O La Y O La O O O Y O Y La O O O Y O O O", "tags": "10001100010110110101101110011001111100011100111000100111100001000000010011211212221112221112221121211221212112211211211221221222211222112112221111111111111111111111", "positions_angstrom": [[1.163, 3.904, 9.81], [8.499, 0.38, 6.541], [6.005, 5.307, 8.133], [9.253, 5.872, 7.076], [8.107, 2.304, 11.811], [6.973, 3.864, 10.05], [2.183, 1.842, 8.322], [8.112, 10.235, 7.984], [0.698, 2.908, 6.402], [5.921, 9.075, 9.471], [9.8, 2.844, 7.249], [1.281, 6.119, 11.622], [1.021, 2.288, 9.411], [5.594, 0.103, 7.515], [3.04, 2.914, 12.06], [9.182, 10.448, 11.448], [1.512, 9.627, 7.99], [4.583, 8.931, 10.405], [10.091, 1.973, 8.585], [8.883, 6.776, 9.955], [4.354, 3.976, 9.88], [7.318, 10.379, 5.529], [7.01, 0.841, 9.973], [4.204, 3.902, 11.485], [6.727, 0.199, 12.568], [7.854, 5.862, 6.244], [1.434, 7.113, 6.227], [0.347, 6.6, 14.112], [9.709, 8.057, 10.531], [1.994, 0.681, 5.961], [9.397, 4.352, 7.615], [1.226, 7.184, 12.892], [9.691, 8.964, 11.869], [1.456, 2.411, 12.299], [7.626, 4.715, 12.684], [4.953, 7.896, 11.701], [5.011, 2.874, 6.326], [5.503, 6.865, 6.026], [4.252, 7.87, 6.034], [3.157, 8.278, 9.852], [2.8, 7.438, 13.26], [1.132, 1.595, 10.896], [9.069, 6.907, 8.34], [4.816, 9.271, 5.318], [7.45, 6.793, 10.622], [4.009, 5.399, 12.044], [7.137, 3.578, 11.649], [2.5, 8.381, 8.382], [2.096, 2.129, 6.717], [8.59, 2.023, 6.519], [4.191, 6.844, 12.733], [5.71, 4.23, 5.745], [5.738, 3.947, 9.01], [0.508, 4.828, 11.001], [9.606, 5.374, 10.468], [7.751, 0.749, 11.449], [0.462, 3.751, 12.292], [1.685, 7.072, 7.846], [0.053, 6.23, 6.108], [9.991, 10.393, 6.235], [1.025, 9.971, 6.46], [5.556, 3.16, 12.04], [6.66, 10.376, 8.697], [6.28, 5.552, 6.532], [3.852, 8.416, 7.501], [5.303, 1.534, 5.444], [3.381, 3.003, 6.292], [5.571, 2.79, 7.871], [1.128, 8.597, 5.632], [1.488, 1.686, 13.738], [5.718, 0.02, 5.892], [2.946, 6.941, 5.541], [0.872, 2.764, 19.499], [8.039, 9.476, 18.13], [6.294, 9.35, 21.862], [2.881, 3.052, 18.055], [8.066, 8.008, 19.662], [6.292, 4.103, 21.864], [2.882, 8.41, 17.868], [8.044, 3.777, 23.674], [8.044, 9.028, 23.675], [4.542, 5.217, 22.157], [9.707, 8.127, 17.716], [1.063, 0.202, 20.014], [9.836, 1.428, 19.628], [9.793, 9.351, 21.859], [1.05, 1.335, 23.622], [8.042, 10.466, 22.149], [1.135, 4.277, 18.182], [2.752, 1.615, 19.55], [7.883, 4.352, 18.246], [9.796, 1.376, 21.668], [4.544, 1.335, 23.621], [2.79, 4.104, 21.864], [4.566, 5.558, 20.013], [8.293, 2.728, 19.367], [4.544, 10.465, 22.15], [2.508, 0.493, 17.883], [1.041, 3.775, 23.682], [0.986, 8.004, 19.549], [6.527, 0.446, 18.027], [6.293, 6.627, 21.672], [2.792, 7.881, 23.254], [7.998, 5.494, 19.978], [2.792, 2.628, 23.249], [4.498, 4.277, 18.4], [9.793, 2.63, 23.25], [8.216, 9.841, 16.088], [1.083, 9.432, 17.979], [1.039, 9.028, 23.676], [1.043, 5.215, 22.156], [9.79, 6.819, 19.469], [9.772, 5.265, 17.998], [2.796, 1.381, 21.662], [8.101, 0.206, 20.004], [2.798, 7.003, 19.523], [4.539, 3.775, 23.678], [6.238, 7.049, 19.559], [4.549, 9.642, 18.0], [9.796, 4.1, 21.863], [8.036, 1.338, 23.619], [0.983, 5.489, 19.997], [1.049, 6.587, 23.626], [1.042, 10.467, 22.149], [9.885, 0.421, 17.906], [2.798, 6.631, 21.67], [2.792, 9.355, 21.867], [9.793, 6.627, 21.672], [8.045, 6.587, 23.627], [7.712, 4.124, 16.224], [6.286, 1.675, 19.57], [6.291, 1.377, 21.663], [4.544, 9.024, 23.675], [6.294, 7.879, 23.254], [4.531, 8.083, 19.75], [6.194, 3.074, 18.089], [9.793, 7.883, 23.251], [4.589, 0.157, 16.273], [8.881, 2.112, 14.807], [6.291, 2.63, 23.247], [8.045, 5.217, 22.154], [4.543, 6.584, 23.631], [4.52, 0.278, 19.783], [6.245, 8.411, 17.871], [4.585, 0.758, 12.879], [0.715, 9.564, 15.972], [6.867, 1.455, 15.827], [7.206, 6.957, 12.733], [2.735, 5.579, 18.085], [3.304, 2.175, 15.902], [0.696, 8.697, 12.481], [0.662, 3.225, 16.435], [4.512, 2.77, 19.883], [6.095, 5.593, 15.73], [6.244, 5.692, 17.983], [9.493, 8.171, 15.3], [9.381, 4.394, 14.596], [5.282, 6.665, 13.906], [4.491, 4.243, 16.328], [4.158, 10.369, 10.933], [10.481, 1.145, 15.695], [8.01, 6.481, 14.876], [8.733, 8.465, 13.081], [5.12, 2.156, 14.574]]}, "structure_after_r2SCAN": {"cell_angstrom": [10.5, 10.5, 29.0], "elements": "O Si O Si O O O O O O Si O Si O O O O Si O Si O O O Si O O Si O O O O Si Si Si O O Si O Si O O O O O O O Si Si Si O Si O Si Si O Si O O O O Si O Si Si O O O O O O Si O O Hf O O O O O O O Hf O O Hf O O Hf Hf Hf Hf O O O O O Hf O O O O O Hf O Hf Hf Hf O Hf O Hf Hf O O O Hf O Hf Hf O O O O Hf O O O O O O Hf O O Hf O O Hf O O Hf Hf O O O La O La Y O La O O O Y O Y La O O O Y O O O", "tags": "10001100010110110101101110011001111100011100111000100111100001000000010011211212221112221112221121211221212112211211211221221222211222112112221111111111111111111111", "positions_angstrom": [[1.144, 3.932, 9.73], [8.499, 0.38, 6.541], [6.005, 5.307, 8.133], [9.253, 5.872, 7.076], [7.934, 2.281, 11.893], [6.981, 3.834, 10.031], [2.183, 1.842, 8.322], [8.112, 10.235, 7.984], [0.698, 2.908, 6.402], [5.889, 9.085, 9.432], [9.8, 2.844, 7.249], [1.318, 6.183, 11.469], [1.019, 2.306, 9.376], [5.594, 0.103, 7.515], [2.969, 3.086, 12.027], [9.138, 10.52, 11.408], [1.512, 9.627, 7.99], [4.563, 9.018, 10.367], [10.091, 1.973, 8.585], [8.891, 6.808, 9.927], [4.347, 3.955, 9.848], [7.318, 10.379, 5.529], [6.956, 0.805, 10.008], [4.178, 3.964, 11.452], [6.753, 0.07, 12.682], [7.854, 5.862, 6.244], [1.434, 7.113, 6.227], [0.362, 6.63, 13.911], [9.712, 8.126, 10.408], [1.994, 0.681, 5.961], [9.397, 4.352, 7.615], [1.234, 7.262, 12.72], [9.705, 9.039, 11.73], [1.48, 2.453, 12.195], [7.677, 4.78, 12.608], [4.977, 7.954, 11.624], [5.011, 2.874, 6.326], [5.503, 6.865, 6.026], [4.252, 7.87, 6.034], [3.139, 8.345, 9.853], [2.803, 7.573, 13.116], [1.133, 1.608, 10.842], [9.069, 6.907, 8.34], [4.816, 9.271, 5.318], [7.432, 6.836, 10.519], [3.918, 5.499, 11.881], [7.09, 3.625, 11.644], [2.5, 8.381, 8.382], [2.096, 2.129, 6.717], [8.59, 2.023, 6.519], [4.161, 6.895, 12.592], [5.71, 4.23, 5.745], [5.738, 3.947, 9.01], [0.528, 4.868, 10.924], [9.597, 5.421, 10.479], [7.648, 0.722, 11.503], [0.452, 3.785, 12.209], [1.685, 7.072, 7.846], [0.053, 6.23, 6.108], [9.991, 10.393, 6.235], [1.025, 9.971, 6.46], [5.538, 3.454, 12.134], [6.66, 10.376, 8.697], [6.28, 5.552, 6.532], [3.852, 8.416, 7.501], [5.303, 1.534, 5.444], [3.381, 3.003, 6.292], [5.571, 2.79, 7.871], [1.128, 8.597, 5.632], [1.514, 1.667, 13.594], [5.718, 0.02, 5.892], [2.946, 6.941, 5.541], [0.684, 2.778, 18.973], [7.859, 9.494, 17.705], [6.124, 9.365, 21.384], [2.749, 3.118, 17.617], [7.91, 8.022, 19.24], [6.121, 4.118, 21.385], [2.689, 8.465, 17.512], [7.874, 3.792, 23.196], [7.874, 9.043, 23.197], [4.372, 5.232, 21.679], [9.583, 8.188, 17.368], [0.904, 0.217, 19.526], [9.665, 1.459, 19.161], [9.622, 9.366, 21.38], [0.88, 1.35, 23.144], [7.872, 10.481, 21.671], [1.028, 4.343, 17.732], [2.587, 1.632, 19.04], [7.759, 4.331, 17.824], [9.626, 1.391, 21.19], [4.374, 1.35, 23.143], [2.62, 4.119, 21.386], [4.423, 5.577, 19.555], [8.129, 2.732, 18.944], [4.374, 10.48, 21.672], [2.223, 0.626, 17.305], [0.871, 3.79, 23.204], [0.829, 8.016, 19.179], [6.3, 0.46, 17.476], [6.123, 6.642, 21.194], [2.622, 7.896, 22.775], [7.848, 5.505, 19.525], [2.622, 2.643, 22.771], [4.367, 4.301, 17.971], [9.623, 2.645, 22.772], [8.013, 9.73, 15.682], [0.922, 9.462, 17.619], [0.868, 9.043, 23.198], [0.873, 5.23, 21.678], [9.638, 6.841, 19.027], [9.63, 5.291, 17.522], [2.625, 1.396, 21.183], [7.896, 0.226, 19.517], [2.648, 7.036, 19.079], [4.369, 3.79, 23.199], [6.111, 7.037, 19.1], [4.45, 9.554, 17.517], [9.626, 4.115, 21.385], [7.866, 1.353, 23.141], [0.835, 5.502, 19.532], [0.879, 6.602, 23.147], [0.872, 10.482, 21.67], [9.677, 0.464, 17.443], [2.627, 6.646, 21.191], [2.621, 9.37, 21.389], [9.622, 6.642, 21.194], [7.875, 6.602, 23.149], [7.647, 3.964, 15.826], [6.095, 1.661, 19.072], [6.121, 1.392, 21.185], [4.374, 9.04, 23.197], [6.124, 7.894, 22.776], [4.404, 8.089, 19.285], [6.039, 3.126, 17.697], [9.623, 7.898, 22.773], [4.311, -0.343, 15.669], [9.048, 2.064, 14.479], [6.121, 2.645, 22.769], [7.875, 5.232, 21.676], [4.373, 6.599, 23.153], [4.318, 0.298, 19.258], [6.123, 8.378, 17.44], [4.466, -0.266, 13.294], [0.61, 9.542, 15.611], [7.021, 1.33, 15.145], [7.199, 7.004, 12.592], [2.614, 5.643, 17.619], [3.24, 2.364, 15.375], [0.718, 8.782, 12.324], [0.643, 3.396, 15.949], [4.34, 2.783, 19.437], [6.104, 5.47, 15.313], [6.142, 5.682, 17.52], [9.446, 8.154, 15.04], [9.478, 4.446, 14.395], [5.245, 6.776, 13.771], [4.385, 4.263, 15.862], [4.181, 10.382, 11.079], [10.646, 1.179, 15.393], [8.008, 6.472, 14.694], [8.754, 8.447, 12.895], [4.974, 1.774, 14.184]]}, "run_times": ["melt and quench of 2 cells with the learned potential PET-MAD, 64 runs (164 atoms): 2,555 to 6,030 s each on 4 vCPUs (AMD EPYC, Intel Xeon).", "r²SCAN relaxation, 128 runs (164 atoms): 91 to 1,056 s each on 16 vCPUs (AMD EPYC, Intel Xeon).", "HSE06 single point, 4 runs (164 atoms): 394 to 1,043 s each on 16 vCPUs (AMD EPYC, Intel Xeon)."]}